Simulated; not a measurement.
{"title": "The residual resistivity of W (bcc) with F on sites of W, 3.0 for each 100 of all its sites", "composition, at.%": {"W": 97.0, "F": 3.0}, "the perfect crystal": "W (bcc), Im-3m (229)", "series": ["The residual resistivity of W (bcc) with F on sites of W", "The residual resistivity of W (bcc) with defects, about 3 for each 100 of all the crystal's sites", "The residual resistivity of metals with F on sites of the host, about 3 for each 100 of all the crystal's sites"], "method": "The Kubo–Greenwood formula, summed by our own script on the levels and velocities of plane-wave PAW DFT in VASP 6.6.1, in r²SCAN, PBEsol and LDA, all on structures that PBEsol relaxed at 520 eV on 2×2×2 k-points. Each method has one self-consistent run on each cell, on 8 other inequivalent k-points, at 400 eV, with a Gaussian smearing of 0.1 eV and the PBE PAW datasets F and W. The runs have no spin, and no moments were tried. A periodic cell conducts perfectly by itself, so each one's conductivity, as a mean over directions, was summed with an added scattering rate η of 0.1 to 0.5 eV (a Lorentzian's half width), and fitted to 1/(ρ + aη) + cη. The result is the cells' mean ρ, and the extrapolation is our own. The atoms are at rest, so it leaves out phonons, as well as grain boundaries, surfaces, spin–orbit coupling and localisation beyond the cell.", "structures found by": "Three supercells of different shapes each had 200 W sites. In each, 6 random W atoms were replaced by F. Each cell was shaken and relaxed on the learned potential PET-MAD, and PBEsol then relaxed its atoms and its cell. The disorder is frozen in, and wasn't annealed. We didn't calculate whether the crystal would hold so much, or would hold it in this form, so a real film may instead have other defects, clusters or a second phase.", "our tests": "We compared about 680 of our results with about 3 defects for each 100 sites, in PBEsol, with the dilute limit by another method and program, which they needn't match exactly. In hosts with ample carriers, about 530 defects with no spin gave a median of 0.99 times that limit, with four fifths between 0.78 and 1.22 times, and all between 0.3 and 2.5. Another 70 weak scatterers, whose limit is under 5 µΩ·cm, gave 0.8 to 2.3 times, and 34 that were run with spin 0.2 to 1.9. In semimetals and other hosts with few carriers, 46 gave 0.1 to 3.3 times. That leaves out the cases that we call unresolved and ten whose guests lay in another place, and no larger amount was compared. The functionals share these errors, so their spread is no bound on them.", "lab check": "This method narrowly passed its lab check on crystals. r²SCAN (or PBEsol, for three with moments) was off by a factor of 1.32 on average, where our limit for passing is 1.35, against the measured residual resistivities of 21 crystals with 2 to 26% of vacancies or solutes. It gave 0.6 to 1.3 times the measured value, but 3.5 times for one nitride whose perfect crystal is unstable. It put in the right order all ten pairs that differ only in amount, and whose measured values differ by over 20%. None had interstitials or exchanged atoms, and none was of NiAl, TiN, Ru, Mo, Rh or Ir.", "doubts": ["Spin–orbit coupling, which these values lack, raised the resistivity of a lone defect of their sort by 18% in our other runs.", "Some of these results are doubtful; see the notes after them."], "results": {"r²SCAN": {"the residual resistivity, in µΩ·cm": 42.9, "the same from each cell alone, µΩ·cm": [40.6, 39.0, 49.2], "the same from η of 0.2 to 0.6 eV, µΩ·cm": 44.7, "the same for the perfect crystal, which should give zero, µΩ·cm": 0.1, "states at the Fermi level, per eV and atom": 0.42, "the perfect crystal's states there": 0.4}, "PBEsol": {"the residual resistivity, in µΩ·cm": 40.1, "the same from each cell alone, µΩ·cm": [37.4, 38.5, 44.4], "the same from η of 0.2 to 0.6 eV, µΩ·cm": 42.0, "the same for the perfect crystal, which should give zero, µΩ·cm": 0.1, "states at the Fermi level, per eV and atom": 0.46, "the perfect crystal's states there": 0.44}, "LDA": {"the residual resistivity, in µΩ·cm": 38.3, "the same from each cell alone, µΩ·cm": [36.2, 36.9, 42.0], "the same from η of 0.2 to 0.6 eV, µΩ·cm": 40.1, "the same for the perfect crystal, which should give zero, µΩ·cm": 0.1, "states at the Fermi level, per eV and atom": 0.47, "the perfect crystal's states there": 0.45}}, "the methods' range, as % of their mean": 11, "the resistivity over the number of defects for each 100 of all the sites, µΩ·cm": {"r²SCAN": 14, "PBEsol": 13, "LDA": 13}, "each element's rough share of the states at the Fermi level within the atoms' spheres, in r²SCAN, %": {"W": 99, "F": 1}, "the relaxed cells, in PBEsol": {"density, g/cm³": 19.2, "the perfect crystal's density, g/cm³": 19.7, "swelling over the perfect crystal with as many sites, % by volume (unsure by 0.5 points or more)": -0.4, "the largest principal strain of any cell against the perfect crystal, at equal volumes, % (unsure by up to 2 points)": 0.1, "rms move of the atoms from their sites, Å": 0.18, "shortest and typical distance from an atom of the first element to the nearest of the second, Å": {"F–F": [2.23, 5.56], "F–W": [2.11, 2.21], "W–W": [2.57, 2.7]}}, "the first cell": {"vectors, Å": [[-3.134, -6.281, -12.554], [3.131, -12.562, 6.278], [-14.121, -1.575, 4.715]], "atoms, Å": [["F", -7.85, -11.02, -3.75], ["F", -9.43, -15.68, 0.97], ["F", -3.74, -10.97, 1.55], ["F", -13.52, -6.34, 3.14], ["F", -9.34, -3.08, 2.05], ["F", -7.82, -1.56, 2.67], ["W", -9.43, -18.81, -3.15], ["W", -7.85, -17.27, -4.73], ["W", -6.29, -15.71, -6.28], ["W", -6.27, -18.83, -3.17], ["W", -4.72, -17.28, -4.71], ["W", -3.15, -15.71, -6.29], ["W", -1.58, -14.14, -7.85], ["W", -1.57, -17.28, -4.72], ["W", -14.12, -14.14, -4.7], ["W", -12.57, -12.56, -6.29], ["W", -14.13, -17.28, -1.57], ["W", -12.55, -15.71, -3.14], ["W", -10.99, -14.13, -4.72], ["W", -9.42, -12.55, -6.27], ["W", -7.85, -10.99, -7.82], ["W", -6.28, -9.43, -9.42], ["W", -4.7, -7.86, -10.99], ["W", -12.54, -18.86, -0.01], ["W", -10.98, -17.27, -1.56], ["W", -9.42, -15.71, -3.1], ["W", -7.86, -14.15, -4.73], ["W", -6.29, -12.56, -6.26], ["W", -4.71, -11.0, -7.84], ["W", -3.14, -9.43, -9.41], ["W", -7.87, -17.27, -1.57], ["W", -6.29, -15.71, -3.14], ["W", -4.72, -14.13, -4.72], ["W", -3.13, -12.56, -6.29], ["W", -1.57, -10.99, -7.86], ["W", -4.71, -17.28, -1.59], ["W", -3.15, -15.71, -3.15], ["W", -1.57, -14.14, -4.72], ["W", -0.01, -15.7, -3.15], ["W", -15.68, -9.44, -6.29], ["W", -14.1, -7.86, -7.87], ["W", -14.12, -11.0, -4.71], ["W", -12.57, -9.44, -6.32], ["W", -10.96, -7.89, -7.76], ["W", -14.13, -14.14, -1.57], ["W", -12.55, -12.58, -3.13], ["W", -11.0, -11.0, -4.73], ["W", -9.41, -9.44, -6.25], ["W", -7.84, -7.86, -7.86], ["W", -6.27, -6.29, -9.42], ["W", -12.56, -15.71, -0.02], ["W", -10.98, -14.14, -1.56], ["W", -9.43, -12.6, -3.18], ["W", -6.29, -9.43, -6.27], ["W", -4.71, -7.86, -7.85], ["W", -3.13, -6.29, -9.43], ["W", -11.02, -17.31, 1.53], ["W", -7.85, -14.12, -1.56], ["W", -6.26, -12.6, -3.18], ["W", -4.7, -10.99, -4.73], ["W", -3.13, -9.42, -6.29], ["W", -1.57, -7.85, -7.85], ["W", -7.83, -17.32, 1.53], ["W", -6.28, -15.71, -0.03], ["W", -4.71, -14.13, -1.58], ["W", -3.14, -12.56, -3.16], ["W", -1.57, -10.99, -4.72], ["W", -3.14, -15.71, -0.01], ["W", -1.58, -14.13, -1.57], ["W", -0.01, -12.56, -3.15], ["W", 0.0, -15.7, -0.01], ["W", -14.11, -7.87, -4.71], ["W", -12.55, -6.31, -6.3], ["W", -14.11, -11.0, -1.57], ["W", -12.56, -9.43, -3.15], ["W", -10.98, -7.87, -4.7], ["W", -9.43, -6.28, -6.29], ["W", -12.54, -12.57, -0.01], ["W", -10.97, -10.98, -1.59], ["W", -9.43, -9.38, -3.17], ["W", -7.85, -7.84, -4.73], ["W", -6.28, -6.27, -6.29], ["W", -4.7, -4.71, -7.85], ["W", -12.55, -15.71, 3.12], ["W", -11.01, -14.11, 1.53], ["W", -9.41, -12.55, -0.03], ["W", -7.83, -10.98, -1.51], ["W", -6.25, -9.39, -3.19], ["W", -4.71, -7.85, -4.72], ["W", -3.13, -6.28, -6.28], ["W", -9.41, -15.7, 3.19], ["W", -7.81, -14.1, 1.52], ["W", -6.26, -12.56, 0.0], ["W", -4.73, -10.98, -1.6], ["W", -3.13, -9.41, -3.15], ["W", -1.56, -7.84, -4.71], ["W", -6.29, -15.71, 3.11], ["W", -4.72, -14.14, 1.56], ["W", -3.18, -12.58, -0.04], ["W", -1.58, -10.99, -1.57], ["W", -14.12, -11.01, 1.57], ["W", -1.59, -14.12, 1.56], ["W", 0.0, -12.57, -0.01], ["W", 1.57, -14.14, 1.57], ["W", -15.68, -6.28, -3.15], ["W", -14.11, -7.85, -1.58], ["W", -12.55, -6.29, -3.16], ["W", -12.55, -9.42, -0.01], ["W", -10.97, -7.85, -1.59], ["W", -9.42, -6.26, -3.16], ["W", -7.83, -4.71, -4.72], ["W", -12.55, -12.58, 3.13], ["W", -10.97, -11.0, 1.56], ["W", -9.42, -9.42, 0.01], ["W", -7.84, -7.85, -1.57], ["W", -6.28, -6.27, -3.14], ["W", -4.7, -4.71, -4.71], ["W", -10.97, -14.14, 4.7], ["W", -9.41, -12.57, 3.12], ["W", -7.81, -10.98, 1.58], ["W", -6.26, -9.42, 0.0], ["W", -4.72, -7.85, -1.58], ["W", -3.13, -6.28, -3.14], ["W", -1.55, -4.71, -4.72], ["W", -9.41, -15.71, 6.29], ["W", -7.83, -14.13, 4.69], ["W", -6.26, -12.56, 3.12], ["W", -3.18, -9.39, -0.04], ["W", -1.57, -7.85, -1.57], ["W", -4.72, -14.14, 4.73], ["W", -3.18, -12.6, 3.17], ["W", -1.52, -10.99, 1.57], ["W", -0.01, -9.44, 0.0], ["W", -1.59, -14.13, 4.7], ["W", -0.01, -12.56, 3.14], ["W", -12.55, -12.57, 6.27], ["W", -14.11, -4.71, -1.58], ["W", -14.08, -7.89, 1.54], ["W", -12.52, -6.28, 0.0], ["W", -10.98, -4.7, -1.58], ["W", -12.53, -9.45, 3.14], ["W", -11.0, -7.86, 1.57], ["W", -9.41, -6.29, 0.01], ["W", -7.85, -4.71, -1.57], ["W", -6.28, -3.15, -3.15], ["W", -10.98, -11.02, 4.7], ["W", -9.42, -9.42, 3.14], ["W", -7.84, -7.86, 1.57], ["W", -6.29, -6.27, 0.0], ["W", -4.72, -4.7, -1.56], ["W", -3.14, -3.14, -3.14], ["W", -10.99, -14.13, 7.84], ["W", -9.41, -12.57, 6.28], ["W", -7.84, -11.0, 4.71], ["W", -6.25, -9.42, 3.14], ["W", -4.73, -7.83, 1.57], ["W", -3.14, -6.27, -0.01], ["W", -1.62, -4.71, -1.58], ["W", -7.86, -14.12, 7.86], ["W", -6.27, -12.58, 6.3], ["W", -4.74, -11.0, 4.72], ["W", -3.19, -9.39, 3.17], ["W", -1.58, -7.85, 1.56], ["W", 0.04, -6.32, 0.02], ["W", -3.16, -12.58, 6.31], ["W", -1.6, -11.0, 4.71], ["W", -0.01, -9.43, 3.13], ["W", 0.0, -12.57, 6.26], ["W", 1.56, -10.99, 4.7], ["W", -14.09, -4.69, 1.53], ["W", -11.04, -4.76, 1.6], ["W", -9.42, -3.15, -0.07], ["W", -12.56, -9.43, 6.27], ["W", -11.0, -7.86, 4.7], ["W", -9.46, -6.3, 3.15], ["W", -7.86, -4.72, 1.59], ["W", -6.29, -3.13, 0.02], ["W", -10.98, -11.0, 7.85], ["W", -9.42, -9.42, 6.26], ["W", -7.83, -7.86, 4.7], ["W", -6.3, -6.26, 3.13], ["W", -4.72, -4.7, 1.58], ["W", -3.13, -3.14, -0.01], ["W", -1.55, -1.58, -1.58], ["W", -9.41, -12.57, 9.42], ["W", -7.84, -10.99, 7.85], ["W", -6.29, -9.42, 6.29], ["W", -4.72, -7.85, 4.71], ["W", -3.15, -6.27, 3.13], ["W", -1.56, -4.71, 1.56], ["W", 0.02, -3.11, 0.02], ["W", -1.6, -7.85, 4.7], ["W", -0.01, -6.29, 3.14], ["W", -12.54, -3.14, 3.15], ["W", -12.53, -6.29, 6.28], ["W", -10.99, -4.71, 4.65], ["W", -7.86, -4.71, 4.69], ["W", -6.26, -3.15, 3.12], ["W", -4.7, -1.57, 1.54], ["W", -10.99, -14.13, 10.98]]}, "notes_on_the_results": {"doubts": ["In the relaxation up to 6 of a cell's atoms on sites moved by over 0.6 Å, so many of its defects may have changed their form, and the name says only how they began."]}, "run_times": ["relaxations with the learned potential PET-MAD, and not DFT, 4 runs (200 atoms): 24 to 61 s each on 4 vCPUs (AMD EPYC, Intel Xeon).", "PBEsol relaxation, in VASP, 6 runs (200 atoms): 1,546 to 6,584 s each on 32 vCPUs (AMD EPYC, Intel Xeon).", "r²SCAN single point with optical matrix elements, in VASP, 6 runs (200 atoms): 1,446 to 3,693 s each on 32 vCPUs (AMD EPYC).", "PBEsol single point with optical matrix elements, in VASP, 6 runs (200 atoms): 1,070 to 2,241 s each on 32 vCPUs (AMD EPYC, Intel Xeon).", "LDA single point with optical matrix elements, in VASP, 6 runs (200 atoms): 814 to 2,250 s each on 32 vCPUs (AMD EPYC, Intel Xeon)."]}